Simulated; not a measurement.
{"defect": "Ga in place of Si", "place": "1.8 Å into the amorphous SiO₂ from interface 1, the metal face, (0001), of Al₀.₂₅Ga₀.₇₅N under SiO₂", "stack": "SiO₂ on the polar faces of Al₀.₂₅Ga₀.₇₅N", "series": ["Ga on the Si site of amorphous SiO₂ in a stack of SiO₂ on the polar faces of Al₀.₂₅Ga₀.₇₅N, by its depth at interface 1, the metal face, (0001), of Al₀.₂₅Ga₀.₇₅N under SiO₂"], "model": "The clean cell has 266 atoms and is 11.5 × 11.5 Å in the plane. It repeats 12 Å of Al₀.₂₅Ga₀.₇₅N and 13 Å of amorphous SiO₂, with no vacuum. In the plane the Al₀.₂₅Ga₀.₇₅N has r²SCAN's lattice constant of GaN (a = 3.184 Å). About a quarter of each plane's cations are Al, at random, but its band edges are an ordered alloy's. The film is one small, fully bonded network of about 2.3 g/cm³, which stands in for the glass. Interface 1 has nine Ga–O and three Al–O bonds to the film. Interface 2 has seven N–Si and four N–Ga bonds to the film, with four Ga atoms in the film beside it. Both faces' bonding was chosen by counting electrons, to fill every bond and to offset the crystal's polarisation. The cell has one threefold Al atom and three threefold O atoms. The cell began with the bonds of a model of SiO₂ on the polar faces of GaN. That is one of 48 networks that were annealed by switching bonds under a model of springs, with six H atoms on chosen sorts of site. The learned potential PET-MAD relaxed the lowest, and r²SCAN chose among eight for a low energy, a clean gap, a small field in the channel and a usual density. The cell was aged until 47 anneals and pushes with PET-MAD proposed nothing that r²SCAN put 0.01 eV lower. r²SCAN then relaxed its atoms and its period. A real interface has many local structures, and this is only one.", "method": "Plane-wave PAW DFT in our DFT code, with waves that fade out about a cutoff of 510 eV and end at 561, the one k-point (¼, ¼, ¼) and 0.01 eV of Gaussian smearing. The meta-GGA r²SCAN and the screened hybrid HSE06 each relaxed all the atoms, at a fixed lattice. The learned potential PET-MAD, which knows no charge, relaxed 48 starts near this site and proposed 15 forms. Rough neutral single points, and then the relaxed states' orbitals, suggested which charges could be stable with the Fermi level between about -1.0 and 5.3 eV on HSE06's scale below. No charge past ±4 was tried, nor past ±2 in a cell that differs from the clean one only by an O atom or an added H. r²SCAN relaxed the likeliest forms, and some that were built by rule, with the charge +3, +2, +1, 0 or −1. In each charge that it held, it also relaxed any new form among the lowest two that another learned potential found from those forms and 32 or more distortions. That search had two rounds, whose starts and forms are counted together, repeats included. The second had more and other distortions, and handed up to twice as many forms to r²SCAN. HSE06 relaxed the lowest of them and further starts, with the charge +1, 0 or −1. Each charge's lowest state was then solved again, in every functional, with a free spin and a search for lower electronic states. A charge counts only if it stays at the defect. Its periodic images are removed by this study's own solution of Komsa and Pasquarello's model, with a Gaussian charge and a fitted dipole between layers of calculated permittivity, lined up at the far atoms. As a check, HSE06 relaxed each state again in a cell of twice the area, without that search. A layer's band edges are calculated apart, in the same functional on a k-mesh, and lined up by the potential at its inner atoms. They are the bulk material's, and lack a thin layer's confinement, though a monolayer's are those of the lone sheet. A crystal's have r²SCAN's shift from spin–orbit coupling, which nothing else has, and a glass's lie in the tails of its bands. No energy has vibrations or temperature.", "known_errors": "Against 10 measured levels of dangling bonds at Si and SiC under SiO₂, HSE06 was 0.58 eV off on average (28% of the gap). That failed our check, as it did no better between like cases than predicting no change. On Si its +1/0 levels were on average 0.31 eV too low (28%), and its 0/−1 levels 0.13 eV too high (12%). On SiC those of a C adatom over a second-layer C, which may not be the measured centre, were 2.01 eV too high (62%). On the hollow site, which was tried afterwards, its +1/0 level was 0.43 eV too low (13%), and its 0/−1 level 0.92 eV too high (28%). Against 46 measured levels of main-group defects in bulk crystals, placed in the middle of such stacks' channels, HSE06 gave a value for 43, and was 0.13 eV off on average (7% of the gap). That missed our marks, but beat predicting no change between like cases. Against 24 measured levels of transition metals placed likewise, HSE06 was 0.18 eV off on average (13% of the gap). That passed our check. Against 9 measured levels in insulators, which are less surely assigned, HSE06 gave a value for 7, and was 0.54 eV off on average (8% of the insulator's calculated gap), mostly too low. That missed our marks, but beat predicting no change between like cases. Against 36 measured valence offsets at insulators, HSE06 was 0.73 eV off on average (36% of their size), mostly too low. That missed our marks, but beat predicting no change between like cases. HSE06's isotropic hyperfine couplings were a median of 22% from 9 measured ones. That missed our marks, but beat predicting no change between like cases. This stack's HSE06 barrier for holes from Al₀.₂₅Ga₀.₇₅N into amorphous SiO₂, at its (0001) face, is 2.27 eV (70%) under one laboratory's measurement. A 4×4 k-mesh moved r²SCAN's formation energies of seven defects by up to 0.03 eV (about 1%) in a stack on Si that is 12 Å wide, and a Si vacancy's by 0.18 eV (about 5%) in one of 11 Å. The search for forms had one round unless the method says two, and it can miss a lower one, above all in a glass. After one round, a harder search put some charge over 0.1 eV lower in r²SCAN in 18 of 70 random defects, by 0.55 eV on average (19% of those formation energies) and up to 1.3. After two, a third round did so in 8 of 50 others, by 0.47 eV on average (23% of those formation energies) and up to 1.0. A state with fewer than two unpaired electrons had our DFT code's light search for lower electronic states, and its standard one lowered none of 180 such states. In 139 defects, VASP's r²SCAN levels on the same structures differed by 0.02 eV on average (0.8% of the first layer's HSE06 gap).", "notes": ["In HSE06's charge +1 the stack's own anions have bonded to each other (N129–O238), which takes two holes. A level that makes such a bond may be the stack's own, and the search reaches it beside only some defects.", "The defect may have further levels in its own layer's wider gap, since a charge whose orbital lies in the bands of Al₀.₂₅Ga₀.₇₅N can't be kept on it here."], "conventions": "Edges, levels and orbitals count from each functional's own valence edge of Al₀.₂₅Ga₀.₇₅N, where that layer comes nearest to the defect. A formation energy has the Fermi level there, and exchanges atoms with α-Ga and Si. A solid element has its r²SCAN structure, a dense k-mesh, and no spin unless it's Cr, Mn, Fe, Co or Ni. A hybrid's energy for a metal is a doubtful zero, as the program often warned there of an unstable state, and its search lowered Co and Ni by 0.1 to 0.3 eV an atom. Atoms keep their numbers in the clean stack. The near atoms' places count from the defect's centre, with z across the layers. Each is at its periodic image nearest that, so a bond may cross the cell's edge. An IAO charge is an atom's charge in our DFT code's intrinsic atomic orbitals. A distortion includes any shift of whole layers against each other, which so small a cell can exaggerate.", "the_site_in_the_clean_stack_in_HSE06": {"atoms": [{"atom": "Si185", "bonds_angstrom": ["O 1.604", "O 1.613", "O 1.620", "O 1.711"], "bond_angles_degrees": [104.1, 105.0, 107.2, 112.2, 113.2, 115.0], "iao_charge": 1.79}]}, "band_edges_eV": {"HSE06": {"Al₀.₂₅Ga₀.₇₅N": {"valence": 0.0, "conduction": 3.72}, "amorphous SiO₂": {"valence": -1.0, "conduction": 6.47}}, "HISS": {"Al₀.₂₅Ga₀.₇₅N": {"valence": 0.0, "conduction": 4.6}, "amorphous SiO₂": {"valence": -1.26, "conduction": 7.28}}, "TASK": {"Al₀.₂₅Ga₀.₇₅N": {"valence": 0.0, "conduction": 3.68}, "amorphous SiO₂": {"valence": -0.9, "conduction": 7.59}}, "r²SCAN": {"Al₀.₂₅Ga₀.₇₅N": {"valence": 0.0, "conduction": 2.9}, "amorphous SiO₂": {"valence": -0.74, "conduction": 5.62}}, "G₀W₀ from HSE06, in the bulk crystal, on HSE06's scale, with no like correction to the defect's levels": {"known_error": "G₀W₀'s edges aren't shown to be better than the hybrids'. It has no vertex terms or vibrations, its gap of Si is 1.41 eV, or 26% over the 1.12 measured at room temperature, and a start from r²SCAN made seven crystals' gaps 6 to 15% narrower.", "Al₀.₂₅Ga₀.₇₅N": {"valence": -0.83, "conduction": 3.65}}}, "lowest held charges as the Fermi level rises through the gap of Al₀.₂₅Ga₀.₇₅N": {"HSE06": ["+1", "0", "−1"], "HISS": ["+1", "0", "−1"], "TASK": ["0", "−1"], "r²SCAN": ["0", "−1"]}, "charge_transition_levels": [{"charges": "+1/0", "eV": {"HSE06": 0.74, "HISS": 1.13, "TASK": -0.15, "r²SCAN": -0.03}, "against Al₀.₂₅Ga₀.₇₅N": {"in the gap": ["HSE06", "HISS"], "under the valence edge": ["TASK", "r²SCAN"]}, "in_HSE06": {"both_charges_can_be_the_lowest": true, "mass_weighted_distortion_angstrom_root_u": 5.0, "note": "The two charges differ in their bonds, so the distortion and any relaxation energy include that rebonding, which may have a barrier.", "from the edges of Al₀.₂₅Ga₀.₇₅N, eV": {"over_valence": 0.74, "under_conduction": 2.98}, "from the edges of amorphous SiO₂, eV": {"over_valence": 1.74, "under_conduction": 5.74}, "eV in a cell of twice the area": 0.68}}, {"charges": "0/−1", "eV": {"HSE06": 0.99, "HISS": 1.33, "TASK": 0.33, "r²SCAN": 0.52}, "against Al₀.₂₅Ga₀.₇₅N": {"in the gap": ["HSE06", "HISS", "TASK", "r²SCAN"]}, "in_HSE06": {"both_charges_can_be_the_lowest": true, "mass_weighted_distortion_angstrom_root_u": 5.5, "note": "The two charges differ in their bonds, so the distortion and any relaxation energy include that rebonding, which may have a barrier.", "from the edges of Al₀.₂₅Ga₀.₇₅N, eV": {"over_valence": 0.99, "under_conduction": 2.73}, "from the edges of amorphous SiO₂, eV": {"over_valence": 1.99, "under_conduction": 5.48}, "at the fixed atoms of charge 0": {"vertical_level_eV": 2.28, "relaxation_energy_eV": 1.29}, "at the fixed atoms of charge −1": {"vertical_level_eV": 0.09, "relaxation_energy_eV": 0.9}, "eV in a cell of twice the area": 0.98}}], "U = E(q+1) + E(q−1) − 2E(q), in eV, by q": {"0": {"HSE06": 0.25, "HISS": 0.2, "TASK": 0.47, "r²SCAN": 0.55}}, "charge_states": [{"charge": "+1", "formation_energy_eV": {"HSE06": 4.46, "HISS": 4.37, "r²SCAN": 5.08}, "in_HSE06": {"net_spin_moment_mu_B": 0, "atoms": [{"atom": "Ga267", "bonds_angstrom": {"O228": 1.741, "O153": 1.807, "O243": 1.858, "O238": 2.15}, "bond_angles_degrees": [82.4, 91.2, 105.9, 113.8, 122.5, 127.1], "iao_charge": 1.24}, {"atom": "Ga114", "bonds_angstrom": {"N100": 1.894, "N105": 1.896, "N91": 1.898}, "bond_angles_degrees": [114.0, 115.5, 118.3], "iao_charge": 0.89, "iao_charge_in_the_clean_stack": 0.86}, {"atom": "N129", "bonds_angstrom": {"O238": 1.561, "Al136": 1.955, "Al145": 1.981, "Ga150": 1.983}, "bond_angles_degrees": [59.4, 80.1, 104.4, 112.7, 119.2, 119.6], "iao_charge": -0.62, "iao_charge_in_the_clean_stack": -0.98}], "new_bonds_angstrom": {"N129–O238": 1.56, "Ga142–O153": 2.21, "O153–Ga267": 1.81, "O228–Ga267": 1.74, "O238–Ga267": 2.15, "O243–Ga267": 1.86}, "broken_bonds_angstrom": {"Ga114–N129": 2.39}, "largest_move_of_a_host_atom_angstrom": {"within 5 Å": 1.11, "beyond": 0.24}, "included_correction_for_periodic_images_eV": 0.1, "near_atoms_angstrom": {"Ga267": [0.15, -0.2, 0.02], "O228": [0.31, 0.6, 1.56], "O243": [-1.1, -1.48, -0.45], "O153": [1.55, -0.43, -1.09], "O238": [-0.51, 1.1, -1.56], "Si189": [0.5, 2.18, 1.86], "N129": [-0.34, 0.32, -2.9], "Ga150": [-0.82, -1.55, -2.45], "Al136": [1.53, 0.73, -2.5], "O242": [-0.5, 2.96, 0.87], "Si204": [-2.75, -1.84, -0.08], "O235": [0.76, -2.54, 2.51], "O226": [2.02, 2.63, 1.52], "Al145": [-1.69, 1.76, -2.74], "O261": [-3.52, -0.64, -0.81], "Ga142": [2.41, -2.02, -2.37], "O265": [-3.29, -1.72, 1.45], "Ga114": [-0.31, 0.41, -5.29], "N105": [-0.76, -1.39, -5.66], "N91": [1.49, 0.86, -5.68], "N100": [-1.66, 1.68, -5.69]}}, "change of HSE06's formation energy in a cell of twice the area, eV": 0.06, "higher_forms_without_the_electronic_search": {"r²SCAN": [{"eV_higher": 0.44, "net_spin_moment_mu_B": 0, "new_bonds_angstrom": {"Ga142–O153": 2.27, "O153–Ga267": 1.85, "O228–Ga267": 1.77, "O238–Ga267": 1.88, "O243–Ga267": 1.9}}, {"eV_higher": 0.51, "net_spin_moment_mu_B": 0, "new_bonds_angstrom": {"N129–O238": 1.55, "Ga150–O238": 1.92, "O153–Ga267": 1.78, "O228–Ga267": 1.74, "O243–Ga267": 1.86}, "broken_bonds_angstrom": {"N129–Ga150": 2.67}}]}}, {"charge": "0", "formation_energy_eV": {"HSE06": 5.2, "HISS": 5.49, "r²SCAN": 5.05}, "in_HSE06": {"net_spin_moment_mu_B": 1, "atoms": [{"atom": "Ga267", "bonds_angstrom": {"O228": 1.762, "O153": 1.82, "O243": 1.889, "O238": 1.939}, "bond_angles_degrees": [96.0, 96.9, 100.8, 109.5, 119.1, 128.1], "iao_charge": 1.21}, {"atom": "O238", "bonds_angstrom": {"Al145": 1.78, "Ga267": 1.939}, "bond_angles_degrees": [143.7], "iao_charge": -0.55, "iao_charge_in_the_clean_stack": -0.93}], "new_bonds_angstrom": {"O153–Ga267": 1.82, "O228–Ga267": 1.76, "O238–Ga267": 1.94, "O243–Ga267": 1.89}, "largest_move_of_a_host_atom_angstrom": {"within 5 Å": 0.66, "beyond": 0.17}, "hirshfeld_spins": {"O238": 0.66, "N129": 0.2}, "hyperfine_couplings_MHz": [{"atom": "O238", "isotope": "O-17", "isotropic": -45.0, "principal_values": [-268.7, 66.6, 67.0]}, {"atom": "N129", "isotope": "N-14", "isotropic": 24.7, "principal_values": [12.4, 12.5, 49.2]}, {"atom": "Ga267", "isotope": "Ga-69", "isotropic": -46.1, "principal_values": [-48.4, -46.2, -43.7]}, {"atom": "Al145", "isotope": "Al-27", "isotropic": -44.6, "principal_values": [-46.9, -46.1, -40.8]}], "localised_orbitals": [{"eV": 1.8, "spin": "down", "filling": 0.0, "share_on_the_near_atoms": 0.88, "largest_shares": {"O238": 0.61, "N129": 0.19}}], "included_correction_for_periodic_images_eV": 0.0, "near_atoms_angstrom": {"Ga267": [0.0, 0.0, 0.0], "O228": [0.31, 0.65, 1.61], "O153": [1.41, -0.32, -1.11], "O243": [-1.16, -1.41, -0.49], "O238": [-0.82, 1.37, -1.1], "Si189": [0.53, 2.21, 1.92], "Ga150": [-0.8, -1.44, -2.49], "Al136": [1.43, 0.72, -2.56], "N129": [-0.34, 0.34, -3.18], "O242": [-0.47, 3.07, 0.98], "Si204": [-2.76, -1.86, -0.11], "Al145": [-1.62, 1.67, -2.66], "O235": [0.75, -2.51, 2.55], "O226": [2.05, 2.65, 1.58], "O261": [-3.67, -0.75, -0.82], "O265": [-3.28, -1.74, 1.43], "Ga142": [2.38, -2.06, -2.43]}}, "change of HSE06's formation energy in a cell of twice the area, eV": 0.0, "higher_forms_without_the_electronic_search": {"HSE06": [{"eV_higher": 0.08, "net_spin_moment_mu_B": 1, "new_bonds_angstrom": {"O153–Ga267": 1.78, "O228–Ga267": 1.77, "O238–Ga267": 1.98, "O243–Ga267": 1.91}}], "r²SCAN": [{"eV_higher": 0.25, "net_spin_moment_mu_B": 1, "new_bonds_angstrom": {"O153–Ga267": 1.91, "O228–Ga267": 1.78, "O238–Ga267": 1.77, "O243–Ga267": 1.94}}]}}, {"charge": "−1", "formation_energy_eV": {"HSE06": 6.18, "HISS": 6.82, "r²SCAN": 5.56}, "in_HSE06": {"net_spin_moment_mu_B": 0, "atoms": [{"atom": "Ga267", "bonds_angstrom": {"O228": 1.794, "O238": 1.798, "O153": 1.842, "O243": 1.974}, "bond_angles_degrees": [95.5, 98.1, 109.2, 112.3, 115.7, 124.4], "iao_charge": 1.17}, {"atom": "Ga137", "bonds_angstrom": {"N124": 1.875, "N132": 1.897, "N121": 1.914}, "bond_angles_degrees": [108.6, 113.1, 121.7], "iao_charge": 0.99, "iao_charge_in_the_clean_stack": 0.98}, {"atom": "O151", "bonds_angstrom": {"Si191": 1.616, "Ga140": 1.873}, "bond_angles_degrees": [133.7], "iao_charge": -0.85, "iao_charge_in_the_clean_stack": -0.82}], "new_bonds_angstrom": {"O153–Ga267": 1.84, "O228–Ga267": 1.79, "O238–Ga267": 1.8, "O243–Ga267": 1.97}, "broken_bonds_angstrom": {"Ga137–O151": 2.61}, "largest_move_of_a_host_atom_angstrom": {"within 5 Å": 0.37, "beyond": 0.24}, "included_correction_for_periodic_images_eV": 0.16, "near_atoms_angstrom": {"Ga267": [-0.27, 0.29, -0.05], "O153": [1.23, -0.09, -1.05], "O228": [0.24, 0.73, 1.61], "O243": [-1.23, -1.37, -0.52], "O238": [-1.36, 1.46, -0.87], "Ga150": [-0.8, -1.38, -2.46], "Al136": [1.36, 0.74, -2.56], "Si189": [0.54, 2.26, 1.98], "N129": [-0.37, 0.36, -3.24], "Si204": [-2.79, -1.91, -0.13], "Al145": [-1.62, 1.62, -2.54], "O242": [-0.4, 3.26, 1.13], "O235": [0.73, -2.47, 2.59], "O226": [2.1, 2.65, 1.65], "O265": [-3.28, -1.76, 1.42], "O261": [-3.85, -0.94, -0.84], "Ga142": [2.37, -2.12, -2.54], "N121": [2.8, -0.38, -3.23], "Ga137": [4.57, 0.21, -2.78], "Si191": [-5.32, 1.65, 0.59], "O151": [-5.42, 1.4, -1.01], "Ga140": [-4.81, 2.34, -2.51], "N124": [4.92, 1.97, -3.32], "N132": [-5.69, -1.2, -3.14]}}, "change of HSE06's formation energy in a cell of twice the area, eV": 0.0, "higher_forms_without_the_electronic_search": {"r²SCAN": [{"eV_higher": 0.07, "net_spin_moment_mu_B": 0, "new_bonds_angstrom": {"Al136–O238": 2.08, "Ga142–O153": 2.05, "O153–Ga267": 1.87, "O228–Ga267": 1.77, "O238–Ga267": 1.87, "O243–Ga267": 1.9}, "broken_bonds_angstrom": {"Ga137–O151": 2.79, "Ga142–O154": 2.74}}]}}], "to_add_to_HSE06's_formation_energies_eV": {"with Si from amorphous SiO₂ that is in equilibrium with the element O": -8.58}, "charges_tried_and_not_held": {"r²SCAN": {"+3": "a hole lay in the stack's own filled states, wholly or in part", "+2": "a hole lay in the stack's own filled states, wholly or in part"}}, "agreement_of_the_functionals": {"formation_energies_of_one_sign": "3 of 3"}, "run_times": ["r²SCAN relaxation in our DFT code (266 atoms): 43 s on 16 vCPUs (AMD EPYC).", "search of the defect's forms with the learned potential PET-MAD, 2 runs (266 atoms): 221 to 445 s each on 16 vCPUs (AMD EPYC).", "r²SCAN single point with a search for lower states in our DFT code (266 atoms): 146 s on 16 vCPUs (AMD EPYC).", "r²SCAN rough single points on the proposed forms in our DFT code, 4 runs (266 atoms): 113 to 165 s each on 16 vCPUs (AMD EPYC 9755, Intel Xeon 6975P-C).", "r²SCAN relaxation in our DFT code, 20 runs (266 atoms): 13 to 29 s each on one H100.", "relaxations with a learned potential, and not DFT, 6 runs (266 atoms): 9 to 12 s each on one shared H100.", "r²SCAN single point with a search for lower states in our DFT code, 3 runs (266 atoms): 14 to 20 s each on one H100.", "HSE06 relaxation in our DFT code, 9 runs (266 to 532 atoms): 16 to 114 s each on one H100.", "HSE06 single point with a search for lower states in our DFT code (266 atoms): 35 s on one H200.", "HSE06 single point with a search for lower states in our DFT code, 6 runs (266 atoms): 38 to 68 s each on one H100.", "HISS single point with a search for lower states in our DFT code, 4 runs (266 atoms): 52 to 73 s each on one H100.", "TASK single point with a search for lower states in our DFT code, 3 runs (266 atoms): 13 to 18 s each on one H100.", "TASK single point with a search for lower states in our DFT code (266 atoms): 122 s on 16 vCPUs (AMD EPYC).", "HSE06 relaxation in our DFT code (532 atoms): 41 s on one H200."]}